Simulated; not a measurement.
{"formula": "Sc4Ni5Zn", "space_group": "P4/mmm", "property": "electric field gradients and quadrupole couplings", "method": {"name": "r²SCAN", "program": "our DFT code", "known_error": "In our tests on 74 crystals, 83 quadrupole couplings of various elements lay typically 10% from the measured ones, and within 25% four times in five, though small ones can be far off."}, "notes": ["The gradients are for atoms at rest. Vzz is the tensor's principal value of largest size. A coupling is the size of eQVzz/h, for the isotope's tabulated quadrupole moment Q (Stone, IAEA, INDC(NDS)-0833, 2021). A site's number counts its element's sites in the structure's order."], "caution": "Some of these results are doubtful; see the notes after them.", "structure": {"cell": {"a": 3.118, "c": 15.194}, "sites": [["Sc", "2g", 0, 0, 0.1051], ["Sc", "2g", 0, 0, 0.3142], ["Ni", "1c", 0.5, 0.5, 0], ["Ni", "2h", 0.5, 0.5, 0.2115], ["Ni", "2h", 0.5, 0.5, 0.417], ["Zn", "1b", 0, 0, 0.5]], "relaxed_in": "r²SCAN", "starting_structure": "a calculated one from the Alexandria database"}, "values": {"sites": {"Sc1": {"Vzz_1e21_V_per_m2": -0.59, "asymmetry": 0.0, "Vzz_axis": "along c", "isotope": "45Sc", "quadrupole_coupling_size_MHz": 3.15, "highest_NQR_line_MHz": 0.676}, "Sc2": {"Vzz_1e21_V_per_m2": 0.24, "asymmetry": 0.0, "Vzz_axis": "along c (towards a neighbouring Zn)", "isotope": "45Sc", "quadrupole_coupling_size_MHz": 1.25, "highest_NQR_line_MHz": 0.268}, "Ni1": {"Vzz_1e21_V_per_m2": null}, "Ni2": {"Vzz_1e21_V_per_m2": null}, "Ni3": {"Vzz_1e21_V_per_m2": -1.21, "asymmetry": 0.0, "isotope": "61Ni", "quadrupole_coupling_size_MHz": 4.74, "highest_NQR_line_MHz": 2.37}, "Zn": {"Vzz_1e21_V_per_m2": 0.5, "asymmetry": 0.0, "isotope": "67Zn", "quadrupole_coupling_size_MHz": 1.48, "highest_NQR_line_MHz": 0.443}}}, "ground_state": {"method": "r²SCAN", "program": "our DFT code", "energy_above_hull_meV_per_atom": 65, "magnetic_order": "none"}, "notes_on_the_results": {"notes": ["In 10²¹ V/m², Vzz comes out as −0.41 (asymmetry 0.00) at Ni1 and −0.43 (asymmetry 0.00) at Ni2. That isn't given as a value, since it changes much with the k-points.", "The gradient at Ni3 is less sure than the known error says. In our repeats of gradients over 0.3 × 10²¹ V/m² that passed our other checks, our DFT code's and VASP's sizes differed by over a quarter at 17 of 48 sites of Ni and 12 of 44 of Ir, against 4% of all others.", "At Ni3 and Zn, a coarser mesh of k-points may change the gradient by up to a quarter, or by 0.04 × 10²¹ V/m² where it is small."]}, "run_times": {"this_property": ["Our DFT code, r²SCAN single point with electric field gradients (10 atoms, 2,704 k-points): 24 s on 16 vCPUs (AMD EPYC).", "Our DFT code, r²SCAN single point with electric field gradients (10 atoms, 1,200 k-points): 40 s on 4 vCPUs (AMD EPYC).", "Together these used 9.1 vCPU-minutes."]}}